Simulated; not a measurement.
{"formula": "Li3Au5", "space_group": "Cmmm", "property": "Mössbauer parameters", "of": {"nucleus": "197Au"}, "method": {"name": "r²SCAN", "program": "dft", "known_error": "Those of linear gold(I) were 11 to 38% too small, and those of square-planar gold(III) up to 1.9 mm/s off, most of all where the measured one is near zero."}, "notes": ["Spin–orbit coupling is left out, which can move the gradients at and beside Au. In our tests it moved some heavy elements' by next to nothing, and Bi's in Bi₂Se₃ by over half.", "The line was fitted to shifts from −1.47 to +2.45 mm/s, so one outside that range may be further off."], "values": {"sites": {"Au1": {"isomer_shift_mm_per_s": null, "quadrupole_splitting_mm_per_s": 2.2, "Vzz_1e21_V_per_m2": 20.8, "asymmetry": 0.02, "Vzz_axis": "along c"}, "Au2": {"isomer_shift_mm_per_s": null, "quadrupole_splitting_mm_per_s": -2.27, "Vzz_1e21_V_per_m2": -19.6, "asymmetry": 0.75, "Vzz_axis": "at 15° to its shortest bond (to Au)"}, "Au3": {"isomer_shift_mm_per_s": null, "quadrupole_splitting_mm_per_s": -0.94, "Vzz_1e21_V_per_m2": -8.38, "asymmetry": 0.58, "Vzz_axis": "along c"}}}, "structure": {"cell": {"a": 7.407, "b": 8.158, "c": 4.15}, "sites": [["Li", "2a", 0, 0, 0], ["Li", "4j", 0, 0.2724, 0.5], ["Au", "2b", 0.5, 0, 0], ["Au", "4e", 0.25, 0.25, 0], ["Au", "4h", 0.2155, 0, 0.5]], "relaxed_in": "r²SCAN", "starting_structure": "a calculated one from the Open Quantum Materials Database"}, "ground_state": {"method": "r²SCAN", "program": "dft", "energy_above_hull_meV_per_atom": 0, "magnetic_order": "none"}, "notes_on_the_results": {"notes": ["The parameters are for atoms at rest. Velocities are for the γ ray of 77.3 keV. The splitting has the sign of eQVzz, for the ground level's tabulated quadrupole moment Q of +547 mb (Stone, IAEA, INDC(NDS)-0833, 2021). A site's number counts its element's sites in the structure's order.", "At Au1 the isomer shift comes out as +1.84 mm/s.", "At Au2 the isomer shift comes out as +2.68 mm/s.", "At Au3 the isomer shift comes out as +2.76 mm/s.", "By Löwdin's projections in the DFT code, Au1's d orbitals hold 9.77 electrons, and dxy + dx²−y² − (dxz + dyz)/2 − dz² is −0.05, with z along the axis of Vzz; Au2's d orbitals hold 9.80 electrons, and dxy + dx²−y² − (dxz + dyz)/2 − dz² is +0.04, with z along the axis of Vzz; Au3's d orbitals hold 9.82 electrons, and dxy + dx²−y² − (dxz + dyz)/2 − dz² is +0.01, with z along the axis of Vzz. These counts move charge from anions to cations, so they compare only between sites with like neighbours, and to about 0.03 electron. A positive imbalance makes Vzz more positive, but uneven p orbitals, which aren't counted, often outweigh it.", "The isomer shift is against a source in Pt, from the density at the nucleus by a straight line that is fitted to the measured shifts of 12 sites. It misses those by nearly a fifth of their range, so the shift isn't given as a value."]}, "run_times": {"this_property": ["r²SCAN single point with electric field gradients (8 atoms, 3,146 k-points): 59 s on 4 vCPUs (Intel Xeon).", "r²SCAN single point with electric field gradients on a coarser k-mesh as a check (8 atoms, 1,458 k-points): 16 s on 4 vCPUs (Intel Xeon).", "r²SCAN single point (8 atoms, 686 k-points): 28 s on 4 vCPUs (Intel Xeon).", "Together these used 6.9 vCPU-minutes."]}}